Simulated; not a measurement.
{"pair": "Ru–Cs", "atomic_numbers": [44, 55], "series": ["Short-range repulsion between Ru and another atom", "Short-range repulsion between Cs and another atom"], "about": "The energy of two neutral atoms as they're pushed together, over that of the separate atoms in the same method. It sets how an ion scatters and slows in plasma etching, sputtering and implantation. Each value is that of the lowest electronic state found with the nuclei at rest. A real collision can be too fast to stay in that state, and can eject electrons, and in a solid the neighbours change the last few eV.", "method": "All-electron calculations in PySCF, spin-unrestricted, with scalar relativity (spin-free X2C), Gaussian nuclei, density fitting and no spin–orbit coupling. The basis is Dyall's uncontracted all-electron triple-zeta one, to which we added even-tempered diffuse functions, and d and f functions in its gaps. It has no counterpoise correction. Of the functionals, r²SCAN is the main one, and only ωB97M-V has a term for dispersion.", "search": "At each distance r²SCAN searched the spins and the numbers of filled σ, π, δ and φ orbitals, in the like double-zeta basis, with real orbitals and the symmetry C2v. It moved one electron at a time, tried the neighbouring distances' configurations and orbitals, and tried opposite spins on the two atoms. The other methods ranked up to twelve of its configurations within 2 eV of its lowest, in that basis. Its own lowest few and each of theirs were then run in the triple-zeta basis, where each method gives its lowest. They all start from r²SCAN's orbitals, so they can miss a state that it puts higher or lacks, as where Hartree–Fock would part the two spins further, or slide into another of the same symmetry. No solution's stability was tested, so one may be a saddle point, and too high. For each free atom, up to eight within 2 eV were run in every method. A d-block atom was also run from every high-spin filling of its s and d orbitals, and of their hybrids. Under about 100 eV, Hartree–Fock then made a like search of its own for the pair, and gives the lower of its two results. MP2 and CCSD(T) weren't run on that search's states.", "correlated_methods": "CCSD(T) is unrestricted MP2 in the triple-zeta basis, plus the difference between CCSD(T) and MP2 in the double-zeta one, without its highest empty orbitals. For the pair it's the lowest over the configurations that are lowest in r²SCAN, ωB97M-V or MP2. A run with an amplitude over 0.6 has broken down, and isn't counted, for the pair or for an atom. CCSD(T) also needs the same Hartree–Fock determinant in both bases. So under 100 eV it isn't given where a jump in the difference between their MP2 correlation energies suggests otherwise, as at about 0.2% of points. MP2 and CCSD(T) correlate the outer 35 of the 99 electrons, and are given only at distances where a gap still lies between those and the rest. In MP2 tests of four heavy pairs that freeze shallow shells, that raised the repulsion by up to 4% at 20 to 110 eV, and by up to 16% at a few eV.", "formulas": "ZBL, Kr–C and Molière aren't calculations of this pair. They're the general screened Coulomb formulas that simulators of sputtering and implantation use, with the last two on Firsov's screening length, as in SDTrimSP's manual (Mutzke et al., report IPP 2019-02).", "numerical_checks": "A sample of 89 pairs was searched again, about twice as widely. Atoms with open d shells are the hardest to search, and there is one such atom in 39 of those pairs, and two in 14. Of the sample's 1845 distances, the second search was over 0.05 eV lower at 5 (at worst by 0.08 eV, for Mg–La at 2.2 Å, or 4% of its energy of 2.11 eV), and the first at 4 (at worst by 0.12 eV, for Br–Zr at 2 Å, or 7.1% of its energy of -1.67 eV). At 24 test geometries of 12 pairs, a much finer grid, exact integrals on the same density, and dropping fewer nearly dependent functions each moved r²SCAN's repulsion by at most 0.004 eV, and at most 0.7%.", "lab_check": "This sort of pair hasn't been checked against measurements, which we have only for pairs of noble gases. Pairs of noble gases missed our check against 26 curves of 14 pairs, which were fitted to the scattering of fast beams between 1954 and 1974, and mostly come from one review (Leonas, Sov. Phys. Usp. 15, 266 (1973)). At the middles of those curves, from 0.4 to 78 eV, r²SCAN's closest approach is off by a mean 5.4% (the mark was 5%, the signed mean is +3.7% and the worst 13%), CCSD(T)'s by 5.4% and the ZBL formula's by 9.7%. In its changes between pairs, of a mean 0.61 Å, r²SCAN is off by 21% (the mark was a third), with the right sign in 219 of the 222 over 0.1 Å.", "free_atoms_in_r²SCAN": {"Ru": {"spin": 4, "highest_filled_level_eV": -4.29}, "Cs": {"spin": 1, "highest_filled_level_eV": -2.32}}, "energies_eV": [{"distance_Å": 0.35, "r²SCAN": 8994.3, "LDA": 8968.4, "PBE0": 8989.0, "ωB97M-V": 8994.0, "Hartree–Fock": 9012.3, "MP2": 9005.4, "CCSD(T)": 9007.1, "ZBL": 9333.0, "Kr–C": 8637.9, "Molière": 9746.6}, {"distance_Å": 0.4, "r²SCAN": 6216.1, "LDA": 6194.9, "PBE0": 6212.6, "ωB97M-V": 6216.6, "Hartree–Fock": 6233.3, "MP2": 6226.1, "CCSD(T)": 6228.2, "ZBL": 6439.3, "Kr–C": 5920.4, "Molière": 6985.7}, {"distance_Å": 0.45, "r²SCAN": 4492.6, "LDA": 4474.7, "PBE0": 4490.4, "ωB97M-V": 4493.7, "Hartree–Fock": 4511.0, "MP2": 4502.1, "CCSD(T)": 4504.7, "ZBL": 4568.1, "Kr–C": 4166.4, "Molière": 5114.6}, {"distance_Å": 0.5, "r²SCAN": 3334.9, "LDA": 3318.8, "PBE0": 3333.5, "ωB97M-V": 3336.4, "Hartree–Fock": 3355.0, "MP2": 3343.1, "CCSD(T)": 3346.4, "ZBL": 3314.6, "Kr–C": 2996.9, "Molière": 3803.7}, {"distance_Å": 0.6, "r²SCAN": 1896.9, "LDA": 1883.3, "PBE0": 1895.8, "ωB97M-V": 1898.4, "Hartree–Fock": 1916.3, "MP2": 1902.4, "CCSD(T)": 1905.1, "ZBL": 1839.2, "Kr–C": 1633.9, "Molière": 2174.7}, {"distance_Å": 0.7, "r²SCAN": 1097.3, "LDA": 1086.6, "PBE0": 1097.2, "ωB97M-V": 1099.3, "Hartree–Fock": 1114.3, "MP2": 1099.6, "CCSD(T)": 1103.5, "ZBL": 1075.7, "Kr–C": 939.3, "Molière": 1282.2}, {"distance_Å": 0.8, "r²SCAN": 667.0, "LDA": 658.9, "PBE0": 667.1, "ωB97M-V": 668.4, "Hartree–Fock": 681.2, "MP2": 668.8, "CCSD(T)": 671.9, "ZBL": 654.3, "Kr–C": 561.2, "Molière": 772.5}, {"distance_Å": 0.9, "r²SCAN": 423.9, "LDA": 417.5, "PBE0": 424.3, "ωB97M-V": 425.3, "Hartree–Fock": 436.1, "MP2": 425.7, "CCSD(T)": 428.1, "ZBL": 410.5, "Kr–C": 344.8, "Molière": 472.9}, {"distance_Å": 1.0, "r²SCAN": 272.2, "LDA": 266.6, "PBE0": 272.7, "ωB97M-V": 273.6, "Hartree–Fock": 284.1, "MP2": 272.9, "CCSD(T)": 275.6, "ZBL": 264.3, "Kr–C": 216.3, "Molière": 293.1}, {"distance_Å": 1.1, "r²SCAN": 173.9, "LDA": 169.3, "PBE0": 174.3, "ωB97M-V": 175.0, "Hartree–Fock": 183.9, "MP2": 174.1, "CCSD(T)": 176.5, "ZBL": 174.0, "Kr–C": 137.8, "Molière": 183.5}, {"distance_Å": 1.2, "r²SCAN": 111.8, "LDA": 108.0, "PBE0": 112.1, "ωB97M-V": 112.6, "Hartree–Fock": 120.3, "MP2": 111.7, "CCSD(T)": 113.8, "ZBL": 116.9, "Kr–C": 88.83, "Molière": 115.9}, {"distance_Å": 1.3, "r²SCAN": 72.18, "LDA": 68.79, "PBE0": 72.4, "ωB97M-V": 72.78, "Hartree–Fock": 79.63, "MP2": 71.71, "CCSD(T)": 73.54, "ZBL": 80.03, "Kr–C": 57.8, "Molière": 73.68}, {"distance_Å": 1.4, "r²SCAN": 46.19, "LDA": 43.21, "PBE0": 46.37, "ωB97M-V": 46.62, "Hartree–Fock": 52.66, "MP2": 45.48, "CCSD(T)": 47.17, "ZBL": 55.69, "Kr–C": 37.89, "Molière": 47.12}, {"distance_Å": 1.5, "r²SCAN": 29.35, "LDA": 26.77, "PBE0": 29.45, "ωB97M-V": 29.53, "Hartree–Fock": 34.9, "MP2": 28.57, "CCSD(T)": 30.03, "ZBL": 39.35, "Kr–C": 24.99, "Molière": 30.29}, {"distance_Å": 1.6, "r²SCAN": 18.08, "LDA": 15.78, "PBE0": 18.18, "ωB97M-V": 18.19, "Hartree–Fock": 23.31, "MP2": 17.19, "CCSD(T)": 18.61, "ZBL": 28.19, "Kr–C": 16.57, "Molière": 19.56}, {"distance_Å": 1.8, "r²SCAN": 5.986, "LDA": 3.999, "PBE0": 6.104, "ωB97M-V": 5.991, "Hartree–Fock": 10.78, "MP2": 4.94, "CCSD(T)": 6.306, "ZBL": 14.99, "Kr–C": 7.37, "Molière": 8.249}, {"distance_Å": 2.0, "r²SCAN": 1.17, "LDA": -0.605, "PBE0": 1.31, "ωB97M-V": 1.089, "Hartree–Fock": 5.62, "MP2": 0.531, "CCSD(T)": 1.401, "ZBL": 8.29, "Kr–C": 3.322, "Molière": 3.522}, {"distance_Å": 2.2, "r²SCAN": -0.374, "LDA": -1.999, "PBE0": -0.217, "ωB97M-V": -0.533, "Hartree–Fock": 3.282, "MP2": -1.386, "CCSD(T)": -0.291, "ZBL": 4.724, "Kr–C": 1.513, "Molière": 1.519}, {"distance_Å": 2.4, "r²SCAN": -0.764, "LDA": -2.047, "PBE0": -0.497, "ωB97M-V": -0.771, "Hartree–Fock": 1.995, "MP2": -1.149, "CCSD(T)": -0.519, "ZBL": 2.754, "Kr–C": 0.695, "Molière": 0.661}], "closest_approach": {"about": "The turning point of a head-on collision with that energy in the centre-of-mass frame, by interpolating each method's energies.", "values": [{"energy_eV": 1, "distance_Å": {"r²SCAN": 2.014, "LDA": 1.903, "PBE0": 2.025, "ωB97M-V": 2.007, "MP2": 1.969, "CCSD(T)": 2.029, "ZBL": 2.792, "Kr–C": 2.306, "Molière": 2.3}, "formulas'_errors_in_%_of_r²SCAN's_distance": {"ZBL": 38.7, "Kr–C": 14.5, "Molière": 14.2}, "of_the_methods_but_Hartree–Fock": {"spread_in_%_of_r²SCAN's_distance": 6.3, "against_ZBL": "all stop the atoms closer together"}}, {"energy_eV": 3, "distance_Å": {"r²SCAN": 1.897, "LDA": 1.83, "PBE0": 1.903, "ωB97M-V": 1.896, "Hartree–Fock": 2.235, "MP2": 1.867, "CCSD(T)": 1.911, "ZBL": 2.368, "Kr–C": 2.026, "Molière": 2.038}, "formulas'_errors_in_%_of_r²SCAN's_distance": {"ZBL": 24.8, "Kr–C": 6.8, "Molière": 7.4}, "of_the_methods_but_Hartree–Fock": {"spread_in_%_of_r²SCAN's_distance": 4.3, "against_ZBL": "all stop the atoms closer together"}}, {"energy_eV": 10, "distance_Å": {"r²SCAN": 1.712, "LDA": 1.676, "PBE0": 1.714, "ωB97M-V": 1.713, "Hartree–Fock": 1.821, "MP2": 1.693, "CCSD(T)": 1.719, "ZBL": 1.935, "Kr–C": 1.724, "Molière": 1.755}, "formulas'_errors_in_%_of_r²SCAN's_distance": {"ZBL": 13.0, "Kr–C": 0.7, "Molière": 2.5}, "of_the_methods_but_Hartree–Fock": {"spread_in_%_of_r²SCAN's_distance": 2.5, "against_ZBL": "all stop the atoms closer together"}}, {"energy_eV": 30, "distance_Å": {"r²SCAN": 1.495, "LDA": 1.477, "PBE0": 1.496, "ωB97M-V": 1.497, "Hartree–Fock": 1.537, "MP2": 1.49, "CCSD(T)": 1.5, "ZBL": 1.581, "Kr–C": 1.456, "Molière": 1.502}, "formulas'_errors_in_%_of_r²SCAN's_distance": {"ZBL": 5.7, "Kr–C": -2.6, "Molière": 0.5}, "of_the_methods_but_Hartree–Fock": {"spread_in_%_of_r²SCAN's_distance": 1.6, "against_ZBL": "all stop the atoms closer together"}}, {"energy_eV": 100, "distance_Å": {"r²SCAN": 1.226, "LDA": 1.217, "PBE0": 1.226, "ωB97M-V": 1.227, "Hartree–Fock": 1.245, "MP2": 1.225, "CCSD(T)": 1.23, "ZBL": 1.241, "Kr–C": 1.173, "Molière": 1.232}, "formulas'_errors_in_%_of_r²SCAN's_distance": {"ZBL": 1.2, "Kr–C": -4.3, "Molière": 0.6}, "of_the_methods_but_Hartree–Fock": {"spread_in_%_of_r²SCAN's_distance": 1.0, "against_ZBL": "all stop the atoms closer together"}}, {"energy_eV": 300, "distance_Å": {"r²SCAN": 0.978, "LDA": 0.974, "PBE0": 0.978, "ωB97M-V": 0.979, "Hartree–Fock": 0.987, "MP2": 0.979, "CCSD(T)": 0.981, "ZBL": 0.971, "Kr–C": 0.929, "Molière": 0.995}, "formulas'_errors_in_%_of_r²SCAN's_distance": {"ZBL": -0.8, "Kr–C": -5.0, "Molière": 1.7}, "of_the_methods_but_Hartree–Fock": {"spread_in_%_of_r²SCAN's_distance": 0.7, "against_ZBL": "all stop the atoms farther apart"}}, {"energy_eV": 1000, "distance_Å": {"r²SCAN": 0.718, "LDA": 0.716, "PBE0": 0.718, "ωB97M-V": 0.718, "Hartree–Fock": 0.721, "MP2": 0.718, "CCSD(T)": 0.719, "ZBL": 0.714, "Kr–C": 0.688, "Molière": 0.749}, "formulas'_errors_in_%_of_r²SCAN's_distance": {"ZBL": -0.5, "Kr–C": -4.1, "Molière": 4.3}, "of_the_methods_but_Hartree–Fock": {"spread_in_%_of_r²SCAN's_distance": 0.4, "against_ZBL": "all stop the atoms farther apart"}}, {"energy_eV": 3000, "distance_Å": {"r²SCAN": 0.518, "LDA": 0.517, "PBE0": 0.518, "ωB97M-V": 0.518, "Hartree–Fock": 0.519, "MP2": 0.519, "CCSD(T)": 0.519, "ZBL": 0.516, "Kr–C": 0.4998, "Molière": 0.542}, "formulas'_errors_in_%_of_r²SCAN's_distance": {"ZBL": -0.4, "Kr–C": -3.5, "Molière": 4.5}, "of_the_methods_but_Hartree–Fock": {"spread_in_%_of_r²SCAN's_distance": 0.3, "against_ZBL": "all stop the atoms farther apart"}}]}, "momentum_transfer_cross_section": {"about": "The classical scattering integral of 1 − cos θ over the impact area, at that energy in the centre-of-mass frame, by our own quadrature. A calculated curve counts only where it's positive, so the pair's attraction is left out. The nuclear stopping is the energy that the moving atom loses to one at rest, integrated over the impact area, and so is that area times half its loss in a head-on collision. It's for the elements' mean masses, and leaves out electronic stopping.", "values": [{"energy_eV": 100, "area_Å²": {"r²SCAN": 5.38, "LDA": 5.3, "PBE0": 5.38, "ωB97M-V": 5.39, "MP2": 5.37, "CCSD(T)": 5.41, "ZBL": 5.58, "Kr–C": 4.92, "Molière": 5.37}, "formulas'_errors_in_%_of_r²SCAN's_area": {"ZBL": 3.8, "Kr–C": -8.4, "Molière": -0.2}, "nuclear_stopping": {"Ru on Cs": {"energy_in_the_laboratory_eV": 176, "eV_Å²": {"r²SCAN": 464.0, "ZBL": 482.0}}, "Cs on Ru": {"energy_in_the_laboratory_eV": 231, "eV_Å²": {"r²SCAN": 611.0, "ZBL": 634.0}}}}, {"energy_eV": 300, "area_Å²": {"r²SCAN": 3.53, "LDA": 3.5, "PBE0": 3.53, "ωB97M-V": 3.54, "MP2": 3.53, "CCSD(T)": 3.55, "ZBL": 3.49, "Kr–C": 3.18, "Molière": 3.59}, "formulas'_errors_in_%_of_r²SCAN's_area": {"ZBL": -1.2, "Kr–C": -9.8, "Molière": 1.9}, "nuclear_stopping": {"Ru on Cs": {"energy_in_the_laboratory_eV": 528, "eV_Å²": {"r²SCAN": 914.0, "ZBL": 903.0}}, "Cs on Ru": {"energy_in_the_laboratory_eV": 694, "eV_Å²": {"r²SCAN": 1200.0, "ZBL": 1190.0}}}}, {"energy_eV": 1000, "area_Å²": {"r²SCAN": 1.98, "LDA": 1.97, "PBE0": 1.99, "ωB97M-V": 1.99, "MP2": 1.99, "CCSD(T)": 1.99, "ZBL": 1.95, "Kr–C": 1.81, "Molière": 2.12}, "formulas'_errors_in_%_of_r²SCAN's_area": {"ZBL": -1.8, "Kr–C": -8.9, "Molière": 6.8}, "nuclear_stopping": {"Ru on Cs": {"energy_in_the_laboratory_eV": 1760, "eV_Å²": {"r²SCAN": 1710.0, "ZBL": 1680.0}}, "Cs on Ru": {"energy_in_the_laboratory_eV": 2315, "eV_Å²": {"r²SCAN": 2250.0, "ZBL": 2210.0}}}}, {"energy_eV": 3000, "area_Å²": {"r²SCAN": 1.08, "LDA": 1.07, "PBE0": 1.08, "ωB97M-V": 1.08, "MP2": 1.08, "CCSD(T)": 1.08, "ZBL": 1.06, "Kr–C": 0.989, "Molière": 1.17}, "formulas'_errors_in_%_of_r²SCAN's_area": {"ZBL": -1.7, "Kr–C": -8.1, "Molière": 9.0}, "nuclear_stopping": {"Ru on Cs": {"energy_in_the_laboratory_eV": 5281, "eV_Å²": {"r²SCAN": 2790.0, "ZBL": 2740.0}}, "Cs on Ru": {"energy_in_the_laboratory_eV": 6945, "eV_Å²": {"r²SCAN": 3670.0, "ZBL": 3610.0}}}}]}, "electronic_states": {"about": "In r²SCAN. The screening is the energy as a share of the bare nuclei's repulsion. The spin is the excess of electrons with one spin over those with the other, or 2S. Where S² is well over S(S + 1), the determinant mixes several spin states, and its spin needn't be the true ground state's. Other methods' spins are given where their lowest configuration's differs. A dipole is positive if the second atom's end is. The next configuration's energy is over the lowest's, and is given only where one that was run lies within 1 eV. It has to differ in its numbers of σ, π, δ or φ electrons, or of doubly filled orbitals.", "values": [{"distance_Å": 0.35, "screening": 0.0903, "electrons": "36 σ, 40 π, 19 δ, 4 φ", "spin": 1, "S²": 0.75, "highest_filled_level_eV": -4.87, "dipole_D": -4.51, "next_configuration_eV": 0.96, "starts_tried": 13}, {"distance_Å": 0.4, "screening": 0.0714, "electrons": "36 σ, 39 π, 20 δ, 4 φ", "spin": 1, "S²": 0.76, "highest_filled_level_eV": -3.87, "dipole_D": -4.33, "spin_in_other_methods": {"Hartree–Fock": 3}, "next_configuration_eV": 0.59, "starts_tried": 14}, {"distance_Å": 0.45, "screening": 0.058, "electrons": "36 σ, 39 π, 20 δ, 4 φ", "spin": 1, "S²": 0.75, "highest_filled_level_eV": -4.06, "dipole_D": -4.43, "spin_in_other_methods": {"Hartree–Fock": 3}, "starts_tried": 15}, {"distance_Å": 0.5, "screening": 0.0479, "electrons": "36 σ, 40 π, 20 δ, 3 φ", "spin": 1, "S²": 0.75, "highest_filled_level_eV": -4.78, "dipole_D": -3.62, "starts_tried": 21}, {"distance_Å": 0.6, "screening": 0.0327, "electrons": "38 σ, 40 π, 20 δ, 1 φ", "spin": 1, "S²": 0.75, "highest_filled_level_eV": -4.68, "dipole_D": 2.89, "spin_in_other_methods": {"Hartree–Fock": 3}, "next_configuration_eV": 0.22, "starts_tried": 20}, {"distance_Å": 0.7, "screening": 0.022, "electrons": "38 σ, 44 π, 17 δ", "spin": 1, "S²": 0.77, "highest_filled_level_eV": -3.3, "dipole_D": 0.86, "spin_in_other_methods": {"Hartree–Fock": 3}, "next_configuration_eV": 0.67, "starts_tried": 22}, {"distance_Å": 0.8, "screening": 0.0153, "electrons": "38 σ, 45 π, 16 δ", "spin": 1, "S²": 0.75, "highest_filled_level_eV": -2.21, "dipole_D": 1.42, "next_configuration_eV": 0.05, "starts_tried": 10}, {"distance_Å": 0.9, "screening": 0.0109, "electrons": "39 σ, 44 π, 16 δ", "spin": 1, "S²": 0.75, "highest_filled_level_eV": -2.08, "dipole_D": -2.44, "starts_tried": 8}, {"distance_Å": 1.0, "screening": 0.00781, "electrons": "39 σ, 44 π, 16 δ", "spin": 1, "S²": 0.75, "highest_filled_level_eV": -3.25, "dipole_D": 1.7, "starts_tried": 7}, {"distance_Å": 1.1, "screening": 0.00549, "electrons": "39 σ, 44 π, 16 δ", "spin": 1, "S²": 0.75, "highest_filled_level_eV": -4.4, "dipole_D": 1.26, "starts_tried": 6}, {"distance_Å": 1.2, "screening": 0.00385, "electrons": "39 σ, 44 π, 16 δ", "spin": 1, "S²": 0.75, "highest_filled_level_eV": -5.59, "dipole_D": 0.48, "starts_tried": 8}, {"distance_Å": 1.3, "screening": 0.00269, "electrons": "40 σ, 43 π, 16 δ", "spin": 1, "S²": 0.75, "highest_filled_level_eV": -5.2, "dipole_D": -0.12, "next_configuration_eV": 0.85, "starts_tried": 8}, {"distance_Å": 1.4, "screening": 0.00186, "electrons": "40 σ, 43 π, 16 δ", "spin": 1, "S²": 0.75, "highest_filled_level_eV": -4.89, "dipole_D": -0.19, "next_configuration_eV": 0.45, "starts_tried": 10}, {"distance_Å": 1.5, "screening": 0.00126, "electrons": "40 σ, 44 π, 15 δ", "spin": 1, "S²": 0.75, "highest_filled_level_eV": -5.0, "dipole_D": -0.67, "next_configuration_eV": 0.1, "starts_tried": 14}, {"distance_Å": 1.6, "screening": 0.00083, "electrons": "40 σ, 44 π, 15 δ", "spin": 1, "S²": 0.75, "highest_filled_level_eV": -4.72, "dipole_D": -0.4, "next_configuration_eV": 0.49, "starts_tried": 13}, {"distance_Å": 1.8, "screening": 0.000309, "electrons": "40 σ, 44 π, 15 δ", "spin": 1, "S²": 0.75, "highest_filled_level_eV": -4.09, "dipole_D": 0.51, "starts_tried": 15}, {"distance_Å": 2.0, "screening": 6.72e-05, "electrons": "40 σ, 44 π, 15 δ", "spin": 1, "S²": 0.76, "highest_filled_level_eV": -3.45, "dipole_D": 1.68, "starts_tried": 16}, {"distance_Å": 2.2, "screening": -2.36e-05, "electrons": "40 σ, 44 π, 15 δ", "spin": 1, "S²": 0.79, "highest_filled_level_eV": -3.04, "dipole_D": 2.97, "spin_in_other_methods": {"Hartree–Fock": 3}, "next_configuration_eV": 0.45, "starts_tried": 18}, {"distance_Å": 2.4, "screening": -5.26e-05, "electrons": "40 σ, 44 π, 15 δ", "spin": 3, "S²": 3.77, "highest_filled_level_eV": -2.97, "dipole_D": 6.23, "spin_in_other_methods": {"LDA": 1, "ωB97M-V": 1, "MP2": 1, "CCSD(T)": 1}, "next_configuration_eV": 0.12, "starts_tried": 24}]}, "convergence_with_the_basis": [{"distance_Å": 0.5, "r²SCAN_eV": {"double_zeta": 3384.1, "triple_zeta": 3334.9, "quadruple_zeta": 3315.5}, "triple_over_quadruple_in_%": 0.6}, {"distance_Å": 1.0, "r²SCAN_eV": {"double_zeta": 279.0, "triple_zeta": 272.2, "quadruple_zeta": 270.9}, "triple_over_quadruple_in_%": 0.5}, {"distance_Å": 1.5, "r²SCAN_eV": {"double_zeta": 30.06, "triple_zeta": 29.35, "quadruple_zeta": 29.16}, "triple_over_quadruple_in_%": 0.6}, {"distance_Å": 1.8, "r²SCAN_eV": {"double_zeta": 6.204, "triple_zeta": 5.986, "quadruple_zeta": 5.901}, "triple_over_quadruple_in_%": 1.4}], "against_VASP": {"about": "How close VASP's PAW files can come. These are other runs than those above: r²SCAN without spin and with Fermi smearing of 0.3 eV, for the pair and its atoms, so that both codes treat spin and occupations alike. The values are free energies. VASP had its PBE-made files, a cubic box of 11 Å and the stated cutoff. Its error is against PySCF with all electrons, and includes those of its frozen cores, its overlapping spheres, its cutoff and its box, and that of PySCF's basis. The box's reached 3.5% in tests with Cs, at 3 eV. VASP's error is given as a percentage only where the all-electron repulsion is over 3 eV. A null is a run that didn't converge or finish, as VASP's may not where its spheres overlap far.", "values": [{"distance_Å": 1.1, "all_electrons_eV": 172.7, "VASP_eV": {"Ru and Cs_sv at 400 eV": 142.7, "Ru_pv and Cs_sv at 400 eV": 185.2, "Ru_sv_GW and Cs_sv_GW at 900 eV": 196.7}, "error_in_%": {"Ru and Cs_sv at 400 eV": -17.4, "Ru_pv and Cs_sv at 400 eV": 7.2, "Ru_sv_GW and Cs_sv_GW at 900 eV": 13.9}}, {"distance_Å": 1.2, "all_electrons_eV": 110.5, "VASP_eV": {"Ru and Cs_sv at 400 eV": 102.2, "Ru_pv and Cs_sv at 400 eV": 124.9, "Ru_sv_GW and Cs_sv_GW at 900 eV": 136.2}, "error_in_%": {"Ru and Cs_sv at 400 eV": -7.6, "Ru_pv and Cs_sv at 400 eV": 13.0, "Ru_sv_GW and Cs_sv_GW at 900 eV": 23.2}}, {"distance_Å": 1.3, "all_electrons_eV": 70.57, "VASP_eV": {"Ru and Cs_sv at 400 eV": 71.98, "Ru_pv and Cs_sv at 400 eV": 82.92, "Ru_sv_GW and Cs_sv_GW at 900 eV": 92.41}, "error_in_%": {"Ru and Cs_sv at 400 eV": 2.0, "Ru_pv and Cs_sv at 400 eV": 17.5, "Ru_sv_GW and Cs_sv_GW at 900 eV": 30.9}}, {"distance_Å": 1.4, "all_electrons_eV": 44.55, "VASP_eV": {"Ru and Cs_sv at 400 eV": 49.38, "Ru_pv and Cs_sv at 400 eV": 53.96, "Ru_sv_GW and Cs_sv_GW at 900 eV": 59.81}, "error_in_%": {"Ru and Cs_sv at 400 eV": 10.9, "Ru_pv and Cs_sv at 400 eV": 21.1, "Ru_sv_GW and Cs_sv_GW at 900 eV": 34.3}}, {"distance_Å": 1.5, "all_electrons_eV": 27.69, "VASP_eV": {"Ru and Cs_sv at 400 eV": 32.68, "Ru_pv and Cs_sv at 400 eV": 34.15, "Ru_sv_GW and Cs_sv_GW at 900 eV": 36.43}, "error_in_%": {"Ru and Cs_sv at 400 eV": 18.0, "Ru_pv and Cs_sv at 400 eV": 23.4, "Ru_sv_GW and Cs_sv_GW at 900 eV": 31.6}}, {"distance_Å": 1.6, "all_electrons_eV": 16.65, "VASP_eV": {"Ru and Cs_sv at 400 eV": 20.65, "Ru_pv and Cs_sv at 400 eV": 20.82, "Ru_sv_GW and Cs_sv_GW at 900 eV": 20.83}, "error_in_%": {"Ru and Cs_sv at 400 eV": 24.1, "Ru_pv and Cs_sv at 400 eV": 25.1, "Ru_sv_GW and Cs_sv_GW at 900 eV": 25.1}}, {"distance_Å": 1.8, "all_electrons_eV": 4.712, "VASP_eV": {"Ru and Cs_sv at 400 eV": 6.728, "Ru_pv and Cs_sv at 400 eV": 6.448, "Ru_sv_GW and Cs_sv_GW at 900 eV": 5.422}, "error_in_%": {"Ru and Cs_sv at 400 eV": 42.8, "Ru_pv and Cs_sv at 400 eV": 36.8, "Ru_sv_GW and Cs_sv_GW at 900 eV": 15.1}}, {"distance_Å": 2.0, "all_electrons_eV": -0.071, "VASP_eV": {"Ru and Cs_sv at 400 eV": 0.934, "Ru_pv and Cs_sv at 400 eV": 0.79, "Ru_sv_GW and Cs_sv_GW at 900 eV": 0.211}}, {"distance_Å": 2.2, "all_electrons_eV": -1.643, "VASP_eV": {"Ru and Cs_sv at 400 eV": -1.114, "Ru_pv and Cs_sv at 400 eV": -1.165, "Ru_sv_GW and Cs_sv_GW at 900 eV": -1.492}}, {"distance_Å": 2.4, "all_electrons_eV": -1.93, "VASP_eV": {"Ru and Cs_sv at 400 eV": -1.638, "Ru_pv and Cs_sv at 400 eV": -1.649, "Ru_sv_GW and Cs_sv_GW at 900 eV": -1.832}}]}, "run_times": ["a free atom's levels in PySCF, in r²SCAN and then Hartree–Fock, to choose its frozen core, 2 runs (1 atoms): 6 to 31 s each on 16 vCPUs (AMD EPYC).", "all-electron runs of a free atom in PySCF: a search of its configurations in r²SCAN, and then LDA, PBE0, ωB97M-V, Hartree–Fock, MP2 and CCSD(T), 2 runs (1 atoms): 116 to 129 s each on 16 vCPUs (AMD EPYC).", "all-electron runs of the pair at each distance in PySCF: a search of its configurations in r²SCAN, and then LDA, PBE0, ωB97M-V, Hartree–Fock, MP2 and CCSD(T) (2 atoms): 7,951 s on 32 vCPUs (Intel Xeon).", "a search of the pair's configurations, in all-electron Hartree–Fock in PySCF (2 atoms): 3,387 s on 16 vCPUs (Intel Xeon).", "all-electron runs of a free atom in PySCF, from each high-spin filling of its s and d orbitals: r²SCAN, LDA, PBE0, ωB97M-V, Hartree–Fock, MP2 and CCSD(T) (1 atoms): 512 s on 16 vCPUs (AMD EPYC).", "all-electron r²SCAN single points without spin in PySCF, of the pair and its atoms (2 atoms): 200 s on 16 vCPUs (AMD EPYC)."]}